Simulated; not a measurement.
{"formula": "K3NpO4(O2)", "space_group": "P2_1/c", "property": "phonon spectrum", "method": {"name": "harmonic phonons by finite displacements in r²SCAN", "program": "The DFT code for the forces and phonopy 4.13 for the interpolation, with our own scripts for the force constants and sums", "known_error": "In our tests of r²SCAN on insulators without moments, the highest optical frequency at Γ, without any longitudinal shift, was typically 1.3% from the measured one (91 crystals) and the entropy at 298 K 1.2% (62), with nine in ten within about 6 and 4%, but one soft polar mode was 30% too low."}, "notes": ["The force constants are from frozen waves at 8 distinct wavevectors, on a superlattice that is at least 10 Å across.", "The LO–TO splitting is from Born charges and ε∞ found by perturbation theory with r²SCAN.", "The sums over the modes are given whether or not the crystal survives to each temperature, and leave out anharmonicity and thermal expansion.", "An instability between the calculated wavevectors could be missed, as could a weak one to a uniform strain.", "The Debye temperature is that of a Debye spectrum with the same mean frequency, and can lie far from the usual one, which rests on the sound waves.", "The dispersion's lines are in the reciprocal axes of the conventional cell, and run from Γ up to the wave that doubles the primitive cell. A point with * is interpolated, which is least sure for the lowest branches, and can make a real mode imaginary. At ζ = 0 the longitudinal modes have their shift for that direction.", "Wavevectors q are in the reciprocal axes of the conventional cell.", "The vibrations are calculated without spin–orbit coupling, which can shift them with such heavy atoms.", "We haven't tested the vibrations of any compound of Np, Pu, Am or Cm against measurement.", "The remaining notes are on the crystal's structure and ground state.", "Where empty 5f levels set the gap, that in r²SCAN can be far narrower than a hybrid functional's, and we haven't tested it against measurement."], "structure": {"cell": {"a": 5.374, "b": 6.542, "c": 10.989, "beta": 118.33}, "sites": [["K", "2a", 0, 0, 0], ["K", "4e", 0.2683, 0.0434, 0.7645], ["Np", "2d", 0.5, 0, 0.5], ["O", "4e", 0.0861, 0.5884, 0.0046], ["O", "4e", 0.2913, 0.0309, 0.3012], ["O", "4e", 0.4731, 0.2162, 0.0194]], "relaxed_in": "r²SCAN", "starting_structure": "a calculated one from the Alexandria database"}, "values": {"has_imaginary_modes": false, "highest_frequency_cm-1": 887, "optical_frequencies_at_gamma_cm-1": [45, 47, 72, 84, 89, 89, 98, 98, 107, 109, 110, 110, 113, 130, 135, 140, 141, 148, 149, 153, 171, 172, 172, 173, 179, 182, 199, 204, 205, 211, 214, 259, 264, 281, 287, 297, 298, 299, 312, 326, 334, 334, 337, 341, 345, 352, 360, 517, 581, 631, 671, 700, 703, 734, 739, 887, 887], "frequencies_at_zone_boundary_cm-1": {"q = (1/2, 0, 1/2)": [30, 30, 54, 54, 63, 63, 80, 80, 88, 88, 102, 102, 108, 108, 124, 124, 135, 135, 137, 137, 140, 140, 151, 151, 157, 157, 188, 188, 198, 198, 204, 204, 224, 224, 276, 276, 288, 288, 297, 297, 306, 306, 334, 334, 342, 342, 361, 361, 392, 392, 532, 532, 642, 642, 701, 701, 712, 712, 881, 881], "q = (0, 1/2, 0)": [31, 31, 54, 54, 68, 68, 82, 82, 92, 92, 100, 100, 115, 115, 126, 126, 130, 130, 140, 140, 150, 150, 167, 167, 171, 171, 180, 180, 197, 197, 203, 203, 212, 212, 262, 262, 284, 284, 297, 297, 312, 312, 330, 330, 336, 336, 340, 340, 357, 357, 508, 508, 650, 650, 727, 727, 783, 783, 887, 887], "q = (1/2, 0, 0)": [32, 34, 51, 56, 64, 70, 77, 81, 91, 92, 93, 103, 113, 114, 114, 123, 131, 137, 137, 140, 143, 146, 146, 154, 157, 158, 182, 182, 197, 199, 205, 206, 222, 227, 275, 276, 286, 288, 296, 300, 305, 307, 334, 334, 340, 342, 366, 369, 382, 384, 524, 527, 648, 654, 702, 703, 710, 710, 881, 881], "q = (0, 0, 1/2)": [35, 35, 37, 37, 63, 63, 75, 75, 94, 94, 107, 107, 108, 108, 122, 122, 128, 128, 143, 143, 152, 152, 159, 159, 173, 173, 174, 174, 196, 196, 202, 202, 213, 213, 267, 267, 284, 284, 297, 297, 305, 305, 331, 331, 337, 337, 347, 347, 356, 356, 540, 540, 696, 696, 711, 711, 736, 736, 887, 887], "q = (0, 1/2, 1/2)": [38, 38, 52, 52, 66, 66, 84, 84, 88, 88, 106, 106, 111, 111, 127, 127, 135, 135, 138, 138, 156, 156, 162, 162, 173, 173, 178, 178, 195, 195, 204, 204, 211, 211, 260, 260, 284, 284, 297, 297, 309, 309, 332, 332, 337, 337, 341, 341, 358, 358, 503, 503, 652, 652, 727, 727, 782, 782, 887, 887], "q = (1/2, 1/2, 1/2)": [59, 59, 70, 70, 75, 75, 84, 84, 88, 88, 95, 95, 112, 112, 112, 112, 126, 126, 135, 135, 142, 142, 152, 152, 157, 157, 187, 187, 197, 197, 207, 207, 231, 231, 276, 276, 287, 287, 296, 296, 311, 311, 332, 332, 345, 345, 360, 360, 378, 378, 506, 506, 639, 639, 690, 690, 759, 759, 879, 879], "q = (1/2, 1/2, 0)": [64, 64, 72, 72, 77, 77, 79, 79, 83, 83, 86, 86, 111, 111, 116, 116, 131, 131, 142, 142, 143, 143, 149, 149, 154, 154, 188, 188, 196, 196, 208, 208, 232, 232, 275, 275, 287, 287, 292, 292, 316, 316, 332, 332, 342, 342, 357, 357, 379, 379, 497, 497, 648, 648, 689, 689, 759, 759, 879, 879]}, "dispersion_cm-1": {"(ζ, 0, 0)": {"ζ = 0": [0, 0, 0, 45, 51, 77, 84, 89, 89, 97, 102, 107, 109, 110, 113, 116, 132, 135, 140, 141, 149, 149, 153, 172, 173, 173, 177, 179, 182, 199, 204, 205, 211, 214, 259, 264, 287, 293, 297, 298, 299, 316, 326, 334, 337, 340, 345, 352, 360, 396, 517, 581, 653, 671, 701, 703, 734, 739, 887, 887], "ζ = 1/4*": [30, 35, 48, 57, 61, 69, 70, 79, 88, 93, 99, 102, 108, 109, 117, 124, 126, 137, 138, 143, 144, 148, 156, 160, 161, 161, 183, 189, 198, 199, 203, 203, 214, 215, 269, 271, 285, 288, 295, 297, 304, 310, 331, 335, 339, 340, 354, 359, 372, 390, 521, 551, 653, 663, 700, 703, 723, 724, 884, 884], "ζ = 1/2": [32, 34, 51, 56, 64, 70, 77, 81, 91, 92, 93, 103, 113, 114, 114, 123, 131, 137, 137, 140, 143, 146, 146, 154, 157, 158, 182, 182, 197, 199, 205, 206, 222, 227, 275, 276, 286, 288, 296, 300, 305, 307, 334, 334, 340, 342, 366, 369, 382, 384, 524, 527, 648, 654, 702, 703, 710, 710, 881, 881]}, "(0, ζ, 0)": {"ζ = 0": [0, 0, 0, 45, 47, 72, 84, 89, 89, 98, 98, 107, 109, 109, 113, 127, 130, 135, 141, 142, 148, 153, 153, 171, 172, 173, 179, 182, 193, 199, 204, 205, 213, 214, 259, 264, 281, 287, 297, 298, 306, 312, 326, 334, 334, 337, 341, 346, 352, 360, 517, 581, 631, 675, 700, 734, 739, 785, 887, 887], "ζ = 1/4*": [17, 29, 41, 49, 58, 71, 83, 86, 91, 92, 103, 105, 110, 110, 118, 123, 129, 134, 138, 142, 150, 158, 158, 165, 176, 176, 178, 180, 192, 199, 204, 204, 213, 213, 260, 263, 282, 286, 297, 298, 308, 313, 327, 332, 335, 337, 340, 343, 354, 360, 511, 540, 637, 667, 724, 731, 752, 789, 887, 887], "ζ = 1/2": [31, 31, 54, 54, 68, 68, 82, 82, 92, 92, 100, 100, 115, 115, 126, 126, 130, 130, 140, 140, 150, 150, 167, 167, 171, 171, 180, 180, 197, 197, 203, 203, 212, 212, 262, 262, 284, 284, 297, 297, 312, 312, 330, 330, 336, 336, 340, 340, 357, 357, 508, 508, 650, 650, 727, 727, 783, 783, 887, 887]}, "(0, 0, ζ)": {"ζ = 0": [0, 0, 0, 45, 47, 72, 84, 89, 89, 97, 107, 109, 109, 110, 113, 118, 130, 135, 140, 141, 149, 149, 153, 172, 172, 173, 173, 182, 186, 199, 204, 205, 211, 214, 264, 268, 281, 287, 297, 298, 299, 313, 326, 334, 336, 337, 345, 347, 352, 360, 517, 581, 671, 699, 703, 725, 734, 739, 887, 887], "ζ = 1/4*": [19, 20, 34, 43, 46, 71, 79, 84, 91, 100, 101, 107, 110, 114, 115, 118, 128, 136, 138, 145, 147, 151, 154, 169, 173, 173, 173, 176, 191, 199, 202, 204, 212, 214, 265, 268, 282, 286, 297, 297, 301, 311, 328, 333, 336, 337, 346, 347, 353, 359, 523, 566, 683, 699, 704, 721, 735, 738, 887, 887], "ζ = 1/2": [35, 35, 37, 37, 63, 63, 75, 75, 94, 94, 107, 107, 108, 108, 122, 122, 128, 128, 143, 143, 152, 152, 159, 159, 173, 173, 174, 174, 196, 196, 202, 202, 213, 213, 267, 267, 284, 284, 297, 297, 305, 305, 331, 331, 337, 337, 347, 347, 356, 356, 540, 540, 696, 696, 711, 711, 736, 736, 887, 887]}}, "density_of_states": {"bin_width_cm-1": 50, "percent_of_modes": [3, 15, 18, 13, 7, 10, 11, 6, 0, 0, 3, 0, 2, 3, 4, 2, 0, 3]}, "mean_frequency_cm-1": 276, "mean_frequency_by_element_cm-1": {"K": 130, "Np": 160, "O": 368}, "debye_temperature_of_the_mean_frequency_K": 529, "widest_gap_cm-1": 90, "branch_groups": [{"branches": 34, "range_cm-1": [0, 232], "kinetic_energy_percent": {"K": 52, "O": 34, "Np": 14}}, {"branches": 8, "range_cm-1": [259, 316], "kinetic_energy_percent": {"O": 91}}, {"branches": 8, "range_cm-1": [326, 411], "kinetic_energy_percent": {"O": 95}}, {"branches": 2, "range_cm-1": [497, 581], "kinetic_energy_percent": {"O": 99}}, {"branches": 6, "range_cm-1": [631, 789], "kinetic_energy_percent": {"O": 91}}, {"branches": 2, "range_cm-1": [879, 887], "kinetic_energy_percent": {"O": 100}}], "zero_point_energy_meV_per_atom": 51.3, "vibrational_free_energy_meV_per_atom": {"50 K": 51, "100 K": 48, "200 K": 32, "298 K": 8, "600 K": -105, "1000 K": -312}, "vibrational_entropy_J_per_K_mol_atoms": {"50 K": 3.1, "100 K": 9.2, "200 K": 19.8, "298 K": 27.6, "600 K": 43.3, "1000 K": 55.6}, "isochoric_heat_capacity_J_per_K_mol_atoms": {"50 K": 5.8, "100 K": 12.0, "200 K": 18.1, "298 K": 20.8, "600 K": 23.6, "1000 K": 24.4}, "isochoric_specific_heat_at_298_K_J_per_g_K": 0.463, "mean_on_site_force_constant_N_per_m": {"K": 45, "Np": 842, "O": 175}, "rms_displacement_along_one_axis_at_298_K_Å": {"K": 0.141, "Np": 0.091, "O": 0.128}, "rms_displacement_along_one_axis_at_0_K_Å": {"K": 0.063, "Np": 0.031, "O": 0.067}, "rms_displacement_by_axis_at_298_K_Å": {"K": {"a": 0.146, "b": 0.148, "c": 0.135}, "Np": {"a": 0.096, "b": 0.091, "c": 0.089}, "O": {"a": 0.136, "b": 0.132, "c": 0.123}}}, "ground_state": {"method": "r²SCAN", "program": "dft", "energy_above_hull_meV_per_atom": 40, "magnetic_order": "none"}, "notes_on_the_results": {"notes": ["The optical frequencies at Γ are without the shift of the longitudinal modes, which takes none above the highest.", "The zone's boundary is listed only where a wave doubles the cell. The softest mode there has 47% of its kinetic energy on K, 39% on O and 14% on Np. K moves furthest."]}, "run_times": {"this_property": ["r²SCAN single point, 146 runs: from 30 s (20 atoms, 192 k-points) to 7.7 min (40 atoms, 96 k-points) on 16 vCPUs, summing to 7.6 h.", "r²SCAN DFPT permittivity and Born charges with their ground state (20 atoms, 72 k-points, 288-point k-mesh for the field's response in a reduced basis): 5.8 min on 16 vCPUs (Intel Xeon).", "phonopy, phonon spectrum and thermal properties from given force constants (20 atoms): 7 s on 4 vCPUs (AMD EPYC).", "phonopy, phonon density of states from given force constants (20 atoms): 4 s on 4 vCPUs (AMD EPYC).", "phonopy, phonon dispersion from given force constants (20 atoms): 3 s on 4 vCPUs (AMD EPYC).", "Together these used 123 vCPU-hours."]}}